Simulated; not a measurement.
{"property": "capture of carriers at a defect's level", "host": "β-Ga₂O₃", "formula": "Ga2O3", "space_group": "C2/m", "defect": "C on a site of O next to Zr on a site of Ga", "symbol": "C_O–Zr_Ga", "level": "(+1/0)", "lies_on": "site 2 of Ga's 2 kinds (6 O at a mean 2.00 Å in the crystal) and site 2 of O's 3 kinds (4 Ga at a mean 2.01 Å in the crystal)", "method": "Every value is calculated by DFT, and not measured, in our plane-wave PAW DFT code. Each is under its method's name: the screened hybrid HSE06; DD-r²SCAN, which is r²SCAN with a share of 1/ε∞ = 0.265 of unscreened exact exchange; the middle-range hybrid HISS; or plain r²SCAN, whose gap is too narrow. The cell has 170 sites, on r²SCAN's lattice, with one mean-value k-point and smooth cutoffs centred on 510 eV (HSE06 and HISS) and 540 eV (DD-r²SCAN and r²SCAN). Each charge's start came from a search of many sites, shapes and spins in r²SCAN and HSE06, on an earlier build. HSE06 relaxed those starts. To find two states that a downhill path joins, one charge's structure is then given the other charge and relaxed. Each method relaxed both states at those spins, and followed each along the line through the minima, with closed shells kept unpolarised. Lower electronic states were searched for at both minima's structures, and not at the other points. The points take a looser SCF tolerance than the default, which moved a test's energy by under 0.2 meV. Where the carrier leaves its orbital on the defect, the difference of the two curves is extended as a straight line. Levels have Kumagai and Oba's correction (Phys. Rev. B 89, 195205), and count from that method's own band edges. The ions beyond the cell are added, as a second vibration that a point charge displaces, to the relaxation energies, Huang–Rhys factors, light, barriers and cross-sections. Cross-sections follow Alkauskas, Yan and Van de Walle (Phys. Rev. B 90, 075202), on each method's anharmonic curves. All take HSE06's electron–phonon coupling with the bands within 26 meV of the edge, uncorrected for the cell's charge, and a point charge's Sommerfeld factor at HSE06's harmonic mean mass. That analysis is by our own code. There is no spin–orbit coupling, dispersion term, vibrational entropy or narrowing of the gap by vibrations.", "lab_check": {"result": "This kind missed most of the marks that were set before it was compared with measurements. Only its levels passed. The figures are HSE06's, mostly for Si, Ge and GaN, and no gate oxide or silicon nitride was checked.", "levels": "Passed in HSE06 and DD-r²SCAN, and missed in the other two. 55 of 57 were found, and missed by 0.13 eV on average (10% of the gap), and by up to 0.67. DD-r²SCAN's missed by 0.13, HISS's by 0.18 and r²SCAN's by 0.28. Differences within a host missed by 0.14 eV, which is 90% of their mean size, though those over 0.2 eV had the right sign in 93% of pairs. The only three in oxides (Ga₂O₃ and ZnO) were all about 0.4 eV too shallow (34 to 71% of their depth). HSE06's gaps of GaN and AlN are 8% too narrow, and the other hybrids' 5 to 16% too wide. Oxides' gaps may be further off.", "relaxation_energies": "Missed. 20 were too large by 0.17 eV on average (53% of the measured mean), as an offset and not a factor, and the other hybrids' were larger still. In GaN about 0.07 eV of that comes from how the measured ones are defined. Changes within a host were good to 28%, and those over 0.1 eV had the right sign in 96% of pairs. Ten phonon energies were 37% too low, largely as they leave out the ions beyond the cell.", "light": "Missed. All 16 energies were too low, by 0.45 eV on average (17%; DD-r²SCAN's missed by 12% and HISS's by 11%) and by up to 1.3 in ZnO, though changes over 0.2 eV within a host all had the right sign. Ten widths in GaN were within 11% on average, but their order was unreliable.", "cross_sections": "Missed badly. 30 of 44 got a value. The 16 that release under three times their relaxation energy were off by a median factor of 10, and by up to 10⁵. The other 14 were off by a median factor of about 6,000, and by up to 10¹⁰ or more, nearly all too low, as were all 7 at attractive centres.", "barriers": "Missed. The cross-sections' own had a value for only 11, which missed by 0.02 eV on average, or as much as their size. Of the 16 classical barriers on the curves, 8 were under 0.1 eV, and the rest were 0.12 to 2.3 eV. So a high barrier or a small cross-section here doesn't show that the real capture is slow."}, "known_error": "A random sample, of 69 levels of 25 defects, was repeated in HSE06 in a cell about twice as large, at one k-point. In gaps over 2 eV the levels moved by 0.3% of the gap on average, the relaxation energies by 1.5% of their mean and the barriers by 5% of theirs. In narrower gaps those were 1.3%, 7% and 27%, the last mostly in a few cases. Cross-sections typically moved under twofold, but at worst by over 10⁵ (in Ge). By the later, fuller set of those repeats, about one in nine distances between the minima, and one in seven Huang–Rhys factors, moved by 10% or more. Searching 26 crossings in all coordinates changed their barriers by about 20% of their mean, and lowered 5 by over 0.1 eV. In a small cell, VASP's HSE06 repeated 172 sums of the two relaxation energies to 0.3% of their mean in the wider gaps, and to 0.5% in the narrower. In one more it ended in another electronic state, and was 55% higher. A barrier that rests on an extended curve is rough. Searching 61 defects again, with three times the random moves, found a lower state at 7 of their 183 stable charges (4%).", "definitions": "Q is the mass-weighted distance along the straight line from the higher charge's minimum (x = 0) to the lower's (x = 1). A charge's relaxation energy is its energy at the other's structure above its own minimum. Its phonon energy is from the cell's curvature along Q about that minimum, and its Huang–Rhys factor counts the phonons in its relaxation. A barrier on the curves is the least classical energy at which the two states meet, with the carrier at its band's edge. Tunnelling or a crossing off the line can make a real activation energy far lower, and a repulsive centre's field adds to it. Marcus's is (released − λ)²/4λ, for the mean relaxation energy λ, where the two are within twofold. A capture is inverted if it releases more than the final charge's relaxation energy. Light's energies are vertical ones, between the level and that band's edge. They're given where they lie in the gap and both charges keep the carrier on the defect, and don't show that it glows. A width is at half height, for a Gaussian. It takes one vibration along the line for all those in the cell, and so is narrower than they would give wherever soft and stiff ones both take part. A cross-section is for direct capture by many phonons alone, into one final structure, and is the coefficient over √(3kT/m), with the density-of-states mass. It leaves out capture through excited or hydrogen-like states, other vibrations, Auger capture and light, so a real one can be far larger. The carrier is taken to be in its band, though many oxides trap holes by themselves. A host's atom between the sites, with an empty site beside it, has sometimes just swung aside by about 1 Å, with its bonds whole. A small v is a vacancy.", "notes_with_values_in_HSE06_unless_they_name_another_method": ["In this host HSE06 traps a hole with no defect, about 0.24 eV from its band's edge. So a defect binds one only by as much as its level is deeper than that.", "Some of these results are doubtful; see the notes after them."], "band_gap_eV": {"HSE06": 4.21, "DD-r²SCAN": 5.54, "HISS": 5.39, "r²SCAN": 3.02}, "level_above_valence_band_eV": {"HSE06": 1.5, "DD-r²SCAN": 1.98, "HISS": 1.96, "r²SCAN": 0.62}, "distance_between_the_minima_u½Å": {"HSE06": 5.47, "DD-r²SCAN": 4.28, "HISS": 6.04, "r²SCAN": 3.36}, "longest_move_of_an_atom_Å": {"HSE06": 0.52, "DD-r²SCAN": 0.33, "HISS": 0.57, "r²SCAN": 0.25}, "part_of_each_relaxation_energy_from_ions_beyond_the_cell_eV": 0.3, "states": [{"charge": 1, "net_spin_μB": 0, "structure_in_HSE06": "One Zr lies on a 6-fold site of Ga, with 5 O at 1.96 to 2.15 Å. One C lies 0.68 Å from a 4-fold site of O, with 1 O at 1.86 Å and 3 Ga at 1.93 to 2.06 Å. Those two atoms are 2.77 Å apart.", "relaxation_energy_eV": {"HSE06": 1.1, "DD-r²SCAN": 1.14, "HISS": 1.2, "r²SCAN": 0.83}, "phonon_energy_meV": {"HSE06": 22, "DD-r²SCAN": 21, "HISS": 24, "r²SCAN": 21}, "Huang_Rhys_factor": {"HSE06": 40.0, "DD-r²SCAN": 43.0, "HISS": 41.0, "r²SCAN": 29.0}}, {"charge": 0, "net_spin_μB": 1, "structure_in_HSE06": "One Zr lies on a 6-fold site of Ga, with 5 O at 2.01 to 2.22 Å and 1 C at 2.22 Å. One C lies on a 4-fold site of O, with 3 Ga at 1.91 to 2.03 Å and 1 Zr at 2.22 Å. Those two atoms are 2.22 Å apart.", "relaxation_energy_eV": {"HSE06": 3.14, "DD-r²SCAN": 2.09, "HISS": 3.78, "r²SCAN": 1.37}, "phonon_energy_meV": {"HSE06": 31, "DD-r²SCAN": 30, "HISS": 32, "r²SCAN": 30}, "Huang_Rhys_factor": {"HSE06": 95.0, "DD-r²SCAN": 63.0, "HISS": 110.0, "r²SCAN": 40.0}}], "electron_capture": {"reaction": "C_O–Zr_Ga(+1) + e⁻ → C_O–Zr_Ga(0)", "centre": "attractive", "energy_released_eV": {"HSE06": 2.71, "DD-r²SCAN": 3.56, "HISS": 3.43, "r²SCAN": 2.4}, "barrier_on_the_curves_eV": {"HSE06": 0.01, "HISS": 0.01}, "Marcus's_barrier_eV": {"DD-r²SCAN": 0.58, "r²SCAN": 0.38}, "emitted_light_eV": {"DD-r²SCAN": 1.46, "r²SCAN": 1.03}, "its_width_at_0_K_eV": {"DD-r²SCAN": 0.71, "r²SCAN": 0.59}, "absorbed_light_that_frees_the_carrier_eV": {"HSE06": 3.81, "DD-r²SCAN": 4.7, "HISS": 4.63}, "doubts_on_the_cross_section": "An attractive centre often captures much faster through its hydrogen-like states.", "direct_multiphonon_cross_section_at_300_K_cm²": {"HSE06": 4.7e-15, "DD-r²SCAN": 4.9e-17, "HISS": 6.7e-15}, "its_range_among_the_hybrids_in_decades": 2.1, "in_HSE06": {"coupling_eV_per_u½Å": 0.0075, "coupling_taken_at": "C_O–Zr_Ga(0)", "Sommerfeld_factor_at_300_K": 7.7, "coefficient_at_300_K_cm³_per_s": 1.1e-07, "cross_section_cm²": {"150 K": 9.6e-15, "450 K": 2.9e-15}, "its_activation_energy_near_300_K_eV": -0.03}}, "hole_capture": {"reaction": "C_O–Zr_Ga(0) + h⁺ → C_O–Zr_Ga(+1)", "centre": "neutral", "energy_released_eV": {"HSE06": 1.5, "DD-r²SCAN": 1.98, "HISS": 1.96, "r²SCAN": 0.62}, "barrier_on_the_curves_eV": {"HSE06": 0.08, "r²SCAN": 0.02}, "Marcus's_barrier_eV": {"DD-r²SCAN": 0.02, "r²SCAN": 0.05}, "emitted_light_eV": {"HSE06": 0.4, "DD-r²SCAN": 0.84, "HISS": 0.76}, "its_width_at_0_K_eV": {"DD-r²SCAN": 0.44, "HISS": 0.42}, "absorbed_light_that_frees_the_carrier_eV": {"DD-r²SCAN": 4.08, "r²SCAN": 1.99}, "doubts_on_the_cross_section": "With the coupling at C_O–Zr_Ga(0) instead, HSE06 gives 1.7e-17 cm².", "direct_multiphonon_cross_section_at_300_K_cm²": {"HSE06": 6.4e-15, "DD-r²SCAN": 4.7e-17, "HISS": 1.5e-16}, "its_range_among_the_hybrids_in_decades": 2.1, "in_HSE06": {"coupling_eV_per_u½Å": 0.016, "coupling_taken_at": "C_O–Zr_Ga(+1)", "Sommerfeld_factor_at_300_K": 1.0, "coefficient_at_300_K_cm³_per_s": 3.8e-08, "cross_section_cm²": {"150 K": 7.3e-15, "450 K": 6.6e-15}, "its_activation_energy_near_300_K_eV": 0.0}}, "agreement_between_methods": {"the_level_lies": {"in the gap's lower half": "HSE06, DD-r²SCAN, HISS and r²SCAN"}, "the_lower_barrier_on_the_curves_is": {"the electron's": "HSE06, DD-r²SCAN and HISS", "the hole's": "r²SCAN"}, "the_electron's_capture_is": {"not inverted": "HSE06 and HISS", "inverted": "DD-r²SCAN and r²SCAN"}, "the_hole's_capture_is": {"inverted": "HSE06, DD-r²SCAN and HISS", "not inverted": "r²SCAN"}, "range_of_λ_among_the_hybrids_as_percent_of_its_mean": 42}, "atoms_in_HSE06": {"orbital_that_takes_the_carrier": "By Löwdin's projections at x = 0.4 and one k-point, which can make like atoms differ, it has 57% on C1 (mostly p), 15% on O1 (mostly p) and 9% on Zr1 (mostly d), and 1% on the half of the atoms that is furthest from the defect.", "columns": "atom | place at x = 0, in Å from the defect's middle | move to x = 1, in Å | moments at x = 0 and 1, in μB | Bader charges likewise", "nearest_atoms": ["Zr1 | 0.01 -1.01 0.94 | 0.00 0.10 0.00 | 0.00 0.14 | 2.69 2.65", "C1 | -0.01 1.01 -0.94 | 0.20 -0.33 0.34 | 0.00 0.57 | -1.04 -1.43", "O1 | -1.04 1.97 -2.15 | -0.33 0.14 -0.26 | 0.00 0.04 | -1.16 -1.33", "Ga1 | 1.59 0.59 -1.94 | 0.03 -0.04 0.08 | 0.00 0.04 | 1.80 1.80", "Ga2 | -1.82 0.31 -1.18 | 0.17 0.22 -0.15 | 0.00 0.04 | 1.89 1.89", "O2 | -0.27 -2.57 2.10 | 0.01 -0.01 0.01 | 0.00 0.03 | -1.31 -1.34", "O3 | -0.29 0.61 2.06 | -0.06 -0.01 0.15 | 0.00 0.00 | -1.34 -1.35", "O4 | 2.04 -0.97 1.19 | 0.02 -0.01 0.06 | 0.00 0.01 | -1.35 -1.36", "Ga3 | 0.04 2.17 0.76 | 0.04 -0.08 0.10 | 0.00 0.04 | 1.92 1.92", "O5 | -1.97 -1.08 0.24 | 0.02 -0.06 0.01 | 0.00 0.00 | -1.38 -1.38", "O6 | 0.21 -2.53 -0.58 | 0.02 -0.02 0.03 | 0.00 0.01 | -1.37 -1.38", "O7 | -1.93 2.24 0.28 | 0.06 -0.06 -0.06 | 0.00 0.02 | -1.35 -1.34", "Ga4 | -1.72 -2.64 -1.27 | 0.02 0.09 0.05 | 0.00 0.00 | 2.05 2.06", "Ga5 | -1.62 2.00 -4.04 | -0.17 0.06 -0.15 | 0.00 0.00 | 1.97 1.98"]}, "curves_in_HSE06": {"columns": "x | Q in u½Å | the cell's energy in eV above its own minimum, of C_O–Zr_Ga(+1) | of C_O–Zr_Ga(0). Brackets mark a point that the curve leaves out, as one charge's electrons are changing their state there or before it, and a dash one that wasn't obtained.", "points": ["-0.68 | -3.72 | 2.713 | –", "-0.57 | -3.13 | 1.489 | –", "-0.43 | -2.37 | 0.628 | –", "-0.36 | -1.95 | 0.368 | (3.509)", "0.00 | 0.00 | 0.000 | 2.839", "0.20 | 1.09 | 0.050 | 1.898", "0.40 | 2.19 | 0.163 | 1.095", "0.60 | 3.28 | 0.317 | 0.503", "0.80 | 4.38 | 0.519 | 0.131", "1.00 | 5.47 | 0.807 | 0.000", "1.21 | 6.62 | 1.269 | 0.160", "1.40 | 7.67 | 1.924 | 0.621", "1.59 | 8.70 | 2.866 | 1.422", "1.78 | 9.73 | (4.156) | 2.621"]}, "host_crystal": {"primitive_cell_Å": ["0.0000 3.0398 0.0000", "-1.3888 0.0000 5.6410", "6.1283 -1.5199 0.0022"], "supercell_matrix": [[-2, -2, -1], [-4, 1, 0], [1, -1, -2]], "nearest_image_Å": 12.6, "means_over_directions_in_r²SCAN": {"optical_permittivity": 3.78, "static_permittivity": 11.0, "mean_longitudinal_optical_phonon_meV": 80}, "masses_of_one_band_and_valley_in_HSE06": {"electron": {"density_of_states": 0.27, "harmonic_mean": 0.27}, "hole": {"density_of_states": 3.7, "harmonic_mean": 3.6}}}, "notes_on_the_results": {"notes_with_values_in_HSE06_unless_they_name_another_method": ["This C_O–Zr_Ga(+1) lies 1.96 eV above the lowest that was found at that charge, which lies on site 2 of Ga's 2 kinds (6 O at a mean 2.00 Å in the crystal) and site 3 of O's 3 kinds (3 Ga at a mean 1.87 Å in the crystal). The level between the two charges' lowest states, which needs a change of site, is at 3.46 eV from the valence band's edge.", "At its own structure C_O–Zr_Ga(+1) has a lower electronic state than the one whose values are given: by 0.06 eV in DD-r²SCAN (net spin 0 μB) and 0.16 eV in r²SCAN (net spin 0 μB).", "At the other charge's structure C_O–Zr_Ga(+1) has a lower electronic state than the one whose values are given: by 0.32 eV in HSE06 (net spin 0 μB), 0.52 eV in DD-r²SCAN (net spin 0 μB), 0.58 eV in HISS (net spin 2 μB) and 0.46 eV in r²SCAN (net spin 2 μB).", "C_O–Zr_Ga(0) is never the lowest charge (a negative U), by at least 0.21 eV: +1 and -1 are equal at 3.25 eV from the valence band's edge, though their lowest states and its own aren't all on one kind of site.", "In the search for starts this pair at +1 and 0 lay above its separated parts at every Fermi level, so there it isn't bound, and would last only while they can't move.", "In r²SCAN an atom ended over 0.25 Å from its start, so the values are for another structure than HSE06's."]}, "run_times": ["HSE06 relaxation and search for lower electronic states in our DFT code, 4 runs (170 atoms): 29 to 34 s each on one H100.", "HSE06 in our DFT code: both charges' relaxations, the points of both curves, and the searches for lower electronic states (170 atoms): 289 s on one H100.", "HSE06 relaxation of the perfect supercell, and band edges in the primitive cell, in our DFT code (170 atoms): 19 s on one H200.", "HSE06 electron–phonon couplings with the band edges in our DFT code (170 atoms): 162 s on one H100.", "DD-r²SCAN in our DFT code: both charges' relaxations, the points of both curves, and the searches for lower electronic states (170 atoms): 445 s on one H100.", "DD-r²SCAN relaxation of the perfect supercell, and band edges in the primitive cell, in our DFT code (170 atoms): 17 s on one H200.", "HISS in our DFT code: both charges' relaxations, the points of both curves, and the searches for lower electronic states (170 atoms): 320 s on one H100.", "HISS relaxation of the perfect supercell, and band edges in the primitive cell, in our DFT code (170 atoms): 51 s on one H200.", "r²SCAN in our DFT code: both charges' relaxations, the points of both curves, and the searches for lower electronic states (170 atoms): 1,780 s on 32 vCPUs (Intel Xeon 6975P-C).", "r²SCAN relaxation of the perfect supercell, and band edges in the primitive cell, in our DFT code (170 atoms): 20 s on 32 vCPUs (AMD EPYC)."]}